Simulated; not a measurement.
{"formula": "CdInPS", "space_group": "R3m", "property": "point defect", "of": {"defect": "interstitial H"}, "method": {"name": "r²SCAN+rVV10 supercell at one k-point, searched from several starting structures in PBEsol, corrected for its size, and set against HSE06's band edges", "program": "VASP 6.6.1, with our DFT code for the band edges and the permittivity, and pydefect 0.10.1 for the correction", "known_error": "Hydrogen's levels were 0.07 eV from measured ones on average in eight semiconductors; formation energies were 0.5 eV off for Schottky and Frenkel pairs, nearly all in halides, and a like calculation of neutral oxygen vacancies was 0.8 eV off."}, "notes": ["Charges from +1 to −1 were calculated, in a supercell of 48 atoms whose images lie 11.0 Å apart. There, at one mean-value k-point, away from Γ, VASP relaxed twelve defect structures with PBEsol, and then, with r²SCAN+rVV10, the best at each charge that the defect held. A relaxation stops, often at its first step in the second functional, once it is predicted to gain under 4 meV more in the first or 8 meV in the second, and that gain is counted. One that runs out of steps may have up to 50 meV left. The size correction (after Kumagai and Oba) uses a static permittivity of 10.6 to 10.8 by axis.", "H₂ is taken as no richer than at 1000 K and 1 bar, and all else is at 0 K. Steam and hydrogen's other gaseous compounds are counted only as solids at 0 K, so in a crystal that hydrogen reduces easily the true formation energy is higher.", "The remaining notes are on the crystal's structure and ground state.", "The gap in r²SCAN+rVV10 is typically 20 to 30% too narrow, by our tests."], "caution": "Some of these results are doubtful; see the notes after them.", "values": {"host_band_gap_eV": 1.58, "stable_charges": [1, -1], "further_charges_may_be_stable": true, "transition_levels": [{"charges": "+1/-1", "above_valence_band_eV": 1.55, "below_conduction_band_eV": 0.03}], "formation_energy_with_fermi_level_at_valence_band_top_eV": {"+1": 0.4, "-1": 3.5}, "formation_energy_with_fermi_level_in_mid_gap_eV": 1.19, "growth_for_these_energies": {"favours_the_defect": "most", "chemical_potentials_from_elements_at_0_K_eV": {"H": -0.71}, "in_equilibrium_with": ["H₂ gas at 1000 K and 1 bar"]}}, "structure": {"cell": {"a": 4.148, "c": 20.371}, "sites": [["Cd", "3a", 0, 0, 0], ["In", "3a", 0, 0, 0.4966], ["P", "3a", 0, 0, 0.1242], ["S", "3a", 0, 0, 0.6208]], "relaxed_in": "r²SCAN+rVV10", "starting_structure": "a calculated one, made by putting other elements into a structure from the Materials Project or the Crystallography Open Database and relaxing it with the learned potential PET-OMat"}, "ground_state": {"method": "r²SCAN+rVV10", "program": "our DFT code", "energy_above_hull_meV_per_atom": 12, "magnetic_order": "none"}, "notes_on_the_results": {"notes": ["Aligned by the mean electrostatic potential, HSE06's valence-band top lies 0.25 eV below r²SCAN+rVV10's, and its conduction-band bottom 0.19 eV above r²SCAN+rVV10's, whose gap is 1.14 eV with the supercell's settings. Unless it is said below, a deep level stays put while those edges move, so its depth changes by that edge's shift.", "The level (+1/−1) takes more than one electron at once, but there the charge 0 lies 0.01 eV higher by a hydrogen-like estimate, so near that a negative U isn't shown.", "At a charge of +1, it has 1 P at 1.44 Å, and one Cd atom has moved 0.7 Å away from it. At a charge of −1, it has 1 In at 2.04 Å and 1 Cd at 2.08 Å.", "The level (+1/−1) lies so near the conduction-band bottom that the charge −1 may not be stable. Only its likeliest places were calculated, so a lower one may have been missed. Only the nearest neighbours are listed, so longer bonds may be left out."]}, "run_times": {"this_property": ["Our DFT code, r²SCAN single point, 2 runs (4 atoms): 5 s (108 k-points) and 9 s (392 k-points) on 4 vCPUs (AMD EPYC).", "Our DFT code, r²SCAN single point with band energies, 2 runs (4 atoms, 108 k-points): 5 s (bands at 3 k-points) and 8 s (bands at 68 k-points) on 4 vCPUs (AMD EPYC).", "Our DFT code, HSE06 single point (4 atoms, 196 k-points): 12 s on 16 vCPUs (AMD EPYC).", "Our DFT code, r²SCAN single point with band energies (4 atoms, 196 k-points, bands at 4 k-points): 5 s on 4 vCPUs (AMD EPYC 9R45).", "Our DFT code, r²SCAN DFPT Γ-point phonons, permittivity and Born charges with their ground state (4 atoms, 256 k-points, 864-point k-mesh for the density and further k-points of its own for the field's response): 62 s on 4 vCPUs (Intel Xeon 6975P-C).", "pydefect, finite-size charge corrections, 12 runs: 2 to 6 s each on 4 vCPUs (AMD EPYC), summing to 38 s.", "Its runs, timed or not, include those on the perfect crystal, and any on an element, but not those behind its hull of competing phases."]}}